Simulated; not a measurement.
{"formula": "LaEuPt2Ge4", "space_group": "Amm2", "property": "electric field gradients and quadrupole couplings", "method": {"name": "r²SCAN", "program": "dft", "known_error": "These runs use the DFT code's usual PAW data, as the ground state did."}, "notes": ["The gradients are for atoms at rest. Vzz is the tensor's principal value of largest size. A coupling is the size of eQVzz/h, for the isotope's tabulated quadrupole moment Q (Stone, IAEA, INDC(NDS)-0833, 2021). A site's number counts its element's sites in the structure's order.", "Spin–orbit coupling is left out, which can move the gradients at and beside Eu and Pt. In our tests it moved some heavy elements' by next to nothing, and Bi's in Bi₂Se₃ by over half.", "We haven't compared a gradient at Eu with measurement, so the known error doesn't cover it.", "The gradients are those of the magnetic state, whose order, uneven filling of the orbitals or slight distortion can give a site a gradient or an asymmetry that the structure's symmetry forbids. Where it makes a site's atoms differ, the largest is given. An NQR line leaves out the hyperfine field of that order, which would split it.", "The remaining notes are on the crystal's structure and ground state.", "r²SCAN puts Eu's filled 4f levels too high, which narrows the gap of a compound of divalent Eu or closes it, and its volume can be 5% too small.", "r²SCAN can choose the wrong magnetic order in a metal."], "caution": "Some of these results are doubtful; see the notes after them.", "values": {"sites": {"La": {"Vzz_1e21_V_per_m2": 3.77, "asymmetry": 0.07, "isotope": "139La", "quadrupole_coupling_size_MHz": 18.8, "highest_NQR_line_MHz": 4.02}, "Eu": {"Vzz_1e21_V_per_m2": 4.33, "asymmetry": 0.4, "isotope": "151Eu", "quadrupole_coupling_size_MHz": 94.4, "highest_NQR_line_MHz": 27.5}, "Pt1": {"Vzz_1e21_V_per_m2": -8.62, "asymmetry": 0.53, "Vzz_axis": "along c (towards a neighbouring Ge)"}, "Pt2": {"Vzz_1e21_V_per_m2": -5.92, "asymmetry": 0.78, "Vzz_axis": "along c (towards a neighbouring Ge)"}, "Ge1": {"Vzz_1e21_V_per_m2": -7.38, "asymmetry": 0.06, "isotope": "73Ge", "quadrupole_coupling_size_MHz": 35.0, "highest_NQR_line_MHz": 5.83}, "Ge2": {"Vzz_1e21_V_per_m2": 9.83, "asymmetry": 0.36, "isotope": "73Ge", "quadrupole_coupling_size_MHz": 46.6, "highest_NQR_line_MHz": 7.68}, "Ge3": {"Vzz_1e21_V_per_m2": 9.17, "asymmetry": 0.14, "isotope": "73Ge", "quadrupole_coupling_size_MHz": 43.5, "highest_NQR_line_MHz": 7.23}, "Ge4": {"Vzz_1e21_V_per_m2": -7.62, "asymmetry": 0.39, "isotope": "73Ge", "quadrupole_coupling_size_MHz": 36.1, "highest_NQR_line_MHz": 5.94}}}, "structure": {"cell": {"a": 4.404, "b": 4.415, "c": 17.302}, "sites": [["La", "2a", 0, 0, 0], ["Eu", "2b", 0.5, 0, 0.2166], ["Pt", "2a", 0, 0, 0.7884], ["Pt", "2b", 0.5, 0, 0.4299], ["Ge", "2a", 0, 0, 0.3583], ["Ge", "2a", 0, 0, 0.6465], ["Ge", "2b", 0.5, 0, 0.5725], ["Ge", "2b", 0.5, 0, 0.8576]], "relaxed_in": "r²SCAN", "starting_structure": "a calculated one from the Open Quantum Materials Database"}, "ground_state": {"method": "r²SCAN", "program": "dft", "energy_above_hull_meV_per_atom": 0, "magnetic_order": "antiferromagnetic"}, "notes_on_the_results": {"notes": ["At Pt2, a coarser mesh of k-points changes the gradient by 5%.", "By Löwdin's projections in the DFT code, Pt1's d orbitals hold 8.93 electrons, and dxy + dx²−y² − (dxz + dyz)/2 − dz² is −0.05, with z along the axis of Vzz; Pt2's d orbitals hold 8.92 electrons, and dxy + dx²−y² − (dxz + dyz)/2 − dz² is −0.07, with z along the axis of Vzz. These counts move charge from anions to cations, so they compare only between sites with like neighbours, and to about 0.03 electron. A positive imbalance makes Vzz more positive, but uneven p orbitals, which aren't counted, often outweigh it.", "The gradient at Pt1 and Pt2 is what is left of large parts that cancel.", "At La, Eu, Ge1, Ge2, Ge3 and Ge4, a coarser mesh of k-points may change the gradient by up to a quarter, or by 0.04 × 10²¹ V/m² where it is small.", "We haven't compared a gradient at Pt1 and Pt2 with measurement, so the known error doesn't cover it."]}, "run_times": {"this_property": ["r²SCAN single point with electric field gradients (16 atoms, 576 k-points, spin-polarised): 9.0 min on 16 vCPUs (Intel Xeon).", "r²SCAN single point with electric field gradients on a coarser k-mesh as a check (16 atoms, 288 k-points, spin-polarised): 5.0 min on 16 vCPUs (Intel Xeon).", "r²SCAN single point (16 atoms, 288 k-points, spin-polarised): 2.2 min on 16 vCPUs (Intel Xeon).", "Together these used 4.3 vCPU-hours."]}}